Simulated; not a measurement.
{"formula": "BaSr5Au4", "space_group": "C2/m", "property": "plasma frequency and Fermi velocity", "method": {"name": "r²SCAN", "program": "The DFT code and BoltzTraP2 26.3.1", "known_error": "In our tests on 28 metals, its plasma frequencies missed the measured ones by 13% in the median and were mostly too high, most of all in the magnets Fe and FeSn, at 1.7 and 2.6 times the measured."}, "notes": ["BoltzTraP2 interpolated the bands from 1214 irreducible k-points. The sums over the Fermi surface are at 300 K, without spin–orbit coupling. The plasma frequency is Drude's, unscreened. All electrons are taken to have one mean free path λ, which isn't calculated. Correlations that make electrons heavier are left out."], "values": {"plasma_frequency_eV": 2.55, "rms_fermi_velocity_1e5_m_per_s": 3.45, "resistivity_times_mean_free_path_1e-16_ohm_m2": 27.8, "lowest_plasma_frequency_eV": 2.14, "highest_plasma_frequency_eV": 2.95, "resistivity_times_mean_free_path_along_best_axis_1e-16_ohm_m2": 22.0, "resistivity_times_mean_free_path_along_worst_axis_1e-16_ohm_m2": 36.7}, "structure": {"cell": {"a": 17.918, "b": 5.474, "c": 7.709, "beta": 114.92}, "sites": [["Ba", "2a", 0, 0, 0], ["Sr", "2c", 0, 0, 0.5], ["Sr", "4i", 0.3355, 0, 0.8217], ["Sr", "4i", 0.3345, 0, 0.3436], ["Au", "4i", 0.1691, 0, 0.4237], ["Au", "4i", 0.4935, 0, 0.2526]], "relaxed_in": "r²SCAN", "starting_structure": "a calculated one from the Alexandria database"}, "ground_state": {"method": "r²SCAN", "program": "dft", "energy_above_hull_meV_per_atom": 81, "magnetic_order": "none"}, "notes_on_the_results": {"notes": ["The plasma frequency is 2.95 eV normal to the ab plane, 2.49 along a and 2.14 along b, with a root mean square of 2.55. On their own k-mesh, these sums have 0.72 states per eV and atom at the Fermi level.", "The resistivity times λ is 22.0 × 10⁻¹⁶ Ω m² at 14° from the normal to the ab plane, 28.5 at 14° from a and 36.7 along b, with a harmonic mean of 27.8."]}, "run_times": {"this_property": ["r²SCAN single point with band energies, 7 runs (10 atoms, 135 k-points): from 11 s (bands at 70 k-points) to 51 s (bands at 320 k-points) on 16 vCPUs, summing to 3.9 min.", "BoltzTraP2, band interpolation and Boltzmann transport, 4 runs (10 atoms, 7 bands): from 4 s (70 irreducible k-points) to 10 s (1,214 irreducible k-points) on 4 vCPUs (Intel Xeon), summing to 22 s.", "Together these used 63 vCPU-minutes."]}}